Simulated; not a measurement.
{"reaction": "Ag(hfac)(CNMe) → Ag(hfac) + CNMe", "what": "Loss of CNMe from (hexafluoroacetylacetonato)(methyl isocyanide)silver as a neutral molecule, in the gas", "ligands": {"hfac": "hexafluoroacetylacetonato", "CNMe": "methyl isocyanide"}, "about": "Each species is calculated as one uncharged molecule in vacuum, in its lowest form found, whatever its form in a real solid, liquid or vapour. Molecules are chosen to fill series, and some have never been made.", "series": ["Loss of L from Ag(hfac)L as a neutral molecule, in the gas"], "method": {"program": "The DFT code, in Gaussian basis sets, with all electrons and scalar relativity (X2C).", "structures": "Shapes, conformers and spins were searched with the learned potential OrbMol-v2. The lowest few of each spin were then relaxed in PBE0-D3(BJ), which also gave the harmonic vibrations. That used x2c-TZVPPall on C and H, and the energies' basis on other atoms.", "energies": "Single points on those structures, each with a search for lower electronic states, in x2c-TZVPPall (quadruple zeta from K on) with added diffuse functions, and with no counterpoise correction. Open shells are unrestricted, and so is a singlet where that lowers it. Each species has the spin that is lowest in ωB97M-V, which is the main method. ωB97M(2) is a double hybrid. Its second-order term can fail badly for a partly filled d shell, above all in the first row.", "CCSD(T)": "On restricted Hartree–Fock orbitals, in x2c-TZVPPall, plus MP2's change on going to x2c-QZVPPall with added diffuse functions. Hf to Hg instead have cc-pwCVTZ-PP and cc-pwCVQZ-PP, with core potentials. The valence is correlated, with any shells just under it, and the rest is frozen. It isn't extrapolated to a complete basis.", "thermal_terms": "An ideal gas at 1 bar, of rigid rotors with PBE0-D3(BJ)'s unscaled harmonic vibrations. The entropy of modes under about 100 cm⁻¹ is damped by Grimme's formula. Only one conformer counts, so entropies and free energies of floppy molecules are rough. All the methods share these terms, and the spin–orbit shift.", "charges_and_bond_orders": "Intrinsic charges and spin populations come from the DFT code's own form of intrinsic atomic orbitals, and bond orders are Wiberg–Mayer indices in similar orbitals.", "spin_orbit_coupling": "Its shift is that of self-consistent two-component PBE0, in a triple-zeta basis with spin–orbit core potentials on heavy atoms. A light degenerate radical has its first-order lowering instead, and a free F, Cl or Br atom has its hydride's shift plus that lowering (an atom's from the DFT code's built-in PBE atom)."}, "check_against_measurements": "This reaction counts as unchecked, as the check had too few cases like it. On 25 measured binding enthalpies of neutral ligands (mostly CO on transition metals, and amines and ethers on group 13), ωB97M-V is off by a mean of 13 kJ/mol (12%), and misses the marks that were set beforehand.", "check_of_the_search": "Of 139 random reactions that were searched again, with 2.5 times the effort and other random starts, 0 of 263 species and 2 of 32 saddles came out over 4 kJ/mol lower. The largest fall in a barrier was 41 kJ/mol (13%). The reaction enthalpies moved by a mean of 0.1 kJ/mol (0.04%). That leaves out 1 whose repeat hadn't ended.", "products_less_reactants": {"enthalpy_at_298_K_kJ_per_mol": {"ωB97M-V": 132.6, "PBE0-D3(BJ)": 150.6, "r²SCAN-D4": 168.3, "ωB97M(2)": 147.3, "CCSD(T)": 145.9}, "agreement": "The 5 values agree on its sign. They span 36 kJ/mol, or 27% of ωB97M-V's.", "its_parts_kJ_per_mol": {"ωB97M-V electronic energy": 138.7, "spin–orbit shift": 0.4, "PBE0-D3(BJ) zero-point energy": -4.9, "heating to 298 K": -1.5}, "PBE0-D3(BJ)_entropy_at_298_K_J_per_mol_K": 137, "ωB97M-V_Gibbs_energy_at_1_bar_kJ_per_mol": {"298 K": 92, "500 K": 61, "700 K": 31}, "D3(BJ)_dispersion's_part_of_PBE0's_value_kJ_per_mol": 4.9}, "the_broken_bond_in_PBE0-D3(BJ)": {"ligand": "CNMe", "distances_Å": {"Ag–C": 2.011}, "bond_order": 0.56, "relaxed_force_constant_N_per_m": 159, "ligand's_intrinsic_charge_e": 0.1, "ligand's_Bader_charge_e": 0.13, "electronic_energy_to_part_the_unrelaxed_fragments_kJ_per_mol": 161, "their_relaxation_afterwards_kJ_per_mol": {"the rest": -3, "the ligand": 0}}, "ceilings_on_the_rate": {"method": "A rough ceiling, as no path was searched: the equilibrium constant, times the rate at which the two products would rejoin if every collision of hard spheres 5 Å across did so, and at most kT/h. A barrier to rejoining, a change of spin or the need to line up makes the real rate lower, perhaps by powers of ten. It's the forward rate alone, in the high-pressure limit, so a small molecule at a reactor's pressure can be far slower, and a surface far faster. The rates aren't checked against measurements, and an error of 10 kJ/mol changes one 8-fold at 300 °C. The methods share their entropies, whose error can be tenfold too, and isn't in the spread.", "200 °C": {"log10_of_the_rate_per_s": {"ωB97M-V": 2.6, "PBE0-D3(BJ)": 0.6, "r²SCAN-D4": -1.4, "ωB97M(2)": 1.0, "CCSD(T)": 1.1}, "spread_across_methods_in_powers_of_ten": 3.9, "in_ωB97M-V": {"set_by": "the products' parting", "ΔH_kJ_per_mol": 130, "log10_of_the_prefactor_of_exp(−ΔH/RT)_per_s": 16.9}}, "300 °C": {"log10_of_the_rate_per_s": {"ωB97M-V": 5.2, "PBE0-D3(BJ)": 3.5, "r²SCAN-D4": 1.9, "ωB97M(2)": 3.8, "CCSD(T)": 4.0}, "spread_across_methods_in_powers_of_ten": 3.2, "in_ωB97M-V": {"set_by": "the products' parting", "ΔH_kJ_per_mol": 128, "log10_of_the_prefactor_of_exp(−ΔH/RT)_per_s": 16.9}}, "400 °C": {"log10_of_the_rate_per_s": {"ωB97M-V": 7.0, "PBE0-D3(BJ)": 5.6, "r²SCAN-D4": 4.2, "ωB97M(2)": 5.9, "CCSD(T)": 6.0}, "spread_across_methods_in_powers_of_ten": 2.8, "in_ωB97M-V": {"set_by": "the products' parting", "ΔH_kJ_per_mol": 127, "log10_of_the_prefactor_of_exp(−ΔH/RT)_per_s": 16.8}}}, "species": [{"species": "Ag(hfac)(CNMe)", "name": "(hexafluoroacetylacetonato)(methyl isocyanide)silver", "formula": "C7H4AgF6NO2", "spin": "singlet", "starts_relaxed": {"by the learned potential": 48, "by DFT, until clearly higher": 2}, "in_PBE0-D3(BJ)": {"bonds_to_the_centre": [{"ligand": "hfac", "count": 1, "binds": "by 2 of its 2 possible donor atoms", "distances_Å": {"Ag–O": [2.222, 2.222]}, "sum_of_those_bonds'_orders": 0.33, "ligand's_intrinsic_charge_e": -0.81}, {"ligand": "CNMe", "count": 1, "distances_Å": {"Ag–C": 2.011}, "bond_order": 0.56, "relaxed_force_constant_N_per_m": 159, "ligand's_intrinsic_charge_e": 0.1}], "angles_degrees": {"C–Ag–O": [139], "O–Ag–O": [83]}, "centre's_charge_e": {"intrinsic": 0.71, "Bader": 0.66}, "dipole_moment_D": 10.77, "highest_filled_level_eV": -6.9, "orbital_gap_eV": 5.18, "zero_point_energy_kJ_per_mol": 298.3, "entropy_at_298_K_J_per_mol_K": 598, "strongest_harmonic_infrared_bands_[cm⁻¹,km/mol]": [[1185, 666], [1228, 479], [1280, 415], [1722, 557], [2332, 517]], "atoms_Å": "Ag 0.000 0.000 0.000; F -1.357 2.200 -4.140; C -0.195 1.549 -4.235; F 0.605 2.267 -5.028; F -0.428 0.385 -4.847; C 0.392 1.303 -2.829; O -0.360 0.633 -2.099; C 1.650 1.840 -2.552; C 2.291 1.691 -1.322; C 3.680 2.342 -1.158; F 4.102 2.981 -2.253; F 4.591 1.413 -0.859; F 3.658 3.228 -0.159; O 1.909 1.097 -0.298; H 2.150 2.398 -3.326; C -0.932 -1.042 1.445; N -1.467 -1.641 2.276; C -2.120 -2.372 3.289; H -2.767 -1.705 3.857; H -1.378 -2.813 3.955; H -2.720 -3.162 2.838"}}, {"species": "Ag(hfac)", "name": "(hexafluoroacetylacetonato)silver", "formula": "C5HAgF6O2", "spin": "singlet", "spins_tried": ["singlet", "triplet"], "starts_relaxed": {"by the learned potential": 30, "by DFT, until clearly higher": 5}, "in_PBE0-D3(BJ)": {"bonds_to_the_centre": [{"ligand": "hfac", "count": 1, "binds": "by 2 of its 2 possible donor atoms", "distances_Å": {"Ag–O": [2.201, 2.201]}, "sum_of_those_bonds'_orders": 0.43, "ligand's_intrinsic_charge_e": -0.78}], "angles_degrees": {"O–Ag–O": [90]}, "centre's_charge_e": {"intrinsic": 0.79, "Bader": 0.75}, "dipole_moment_D": 4.75, "highest_filled_level_eV": -7.44, "orbital_gap_eV": 4.45, "zero_point_energy_kJ_per_mol": 174.4, "entropy_at_298_K_J_per_mol_K": 490, "strongest_harmonic_infrared_bands_[cm⁻¹,km/mol]": [[1191, 674], [1233, 418], [1286, 344], [1548, 425], [1709, 413]], "atoms_Å": "Ag 0.000 0.000 0.000; F 0.811 1.097 5.278; C 1.409 0.657 4.170; F 1.887 -0.562 4.426; F 2.444 1.461 3.922; C 0.475 0.608 2.939; O 1.060 0.189 1.920; C -0.845 1.024 3.128; C -1.854 1.063 2.161; C -3.243 1.563 2.616; F -4.158 0.613 2.410; F -3.295 1.901 3.906; F -3.596 2.635 1.904; O -1.836 0.755 0.952; H -1.114 1.347 4.119"}}, {"species": "CNMe", "name": "methyl isocyanide", "formula": "C2H3N", "smiles": "[C-]#[N+]C", "spin": "singlet"}], "run_times": ["search over shapes, conformers and spins, with the learned potential OrbMol-v2, 3 runs (6 to 21 atoms): 15 to 72 s each on 4 vCPUs (AMD EPYC, Intel Xeon).", "PBE0-D3(BJ) relaxations and vibrations, in the DFT code (21 atoms): 521 s on 16 vCPUs (AMD EPYC).", "single points in four functionals, with PBE0's charges and bond orders, in the DFT code (21 atoms): 161 s on 16 vCPUs (AMD EPYC).", "PBE0-D3(BJ) relaxations and vibrations, in the DFT code (15 atoms): 1,056 s on 8 vCPUs (AMD EPYC).", "single points in four functionals, with PBE0's charges and bond orders, in the DFT code (15 atoms): 303 s on 8 vCPUs (AMD EPYC).", "PBE0-D3(BJ) relaxations and vibrations, in the DFT code (6 atoms): 20 s on 4 vCPUs (AMD EPYC).", "single points in four functionals, with PBE0's charges and bond orders, in the DFT code (6 atoms): 32 s on 4 vCPUs (AMD EPYC).", "PBE0 single points without and with spin–orbit coupling, in the DFT code, 2 runs (15 to 21 atoms): 24 to 39 s each on 8 vCPUs (AMD EPYC).", "CCSD(T) in a triple-zeta basis, and MP2 in a quadruple-zeta one, in the DFT code, 2 runs (15 to 21 atoms): 37 to 47 s each on one H200.", "PBE0 single points without and with spin–orbit coupling, in the DFT code (6 atoms): 3 s on 4 vCPUs (AMD EPYC).", "CCSD(T) in a triple-zeta basis, and MP2 in a quadruple-zeta one, in the DFT code (6 atoms): 10 s on 4 vCPUs (AMD EPYC).", "PBE0-D3(BJ) single points of the two unrelaxed fragments, in the DFT code (15 atoms): 41 s on 8 vCPUs (AMD EPYC)."]}